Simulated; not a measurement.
{"formula": "PaHf2Se6", "space_group": "C2/m", "property": "relaxed structure and formation energy", "method": {"name": "r²SCAN+rVV10", "program": "dft", "known_error": "On compounds of Pa to Cm in our tests, with or without rVV10, it missed over 50 measured formation enthalpies by 0.07 to 0.08 eV per atom and 147 volumes by 2.2% on average. Its competing phases and elements may have used any of our builds. Put on one zero, their energies agreed within 0.13 meV per atom in nine of ten, but about one magnetic run in fifty ended in another state."}, "notes": ["A learned potential took the relaxation's first steps, and DFT finished it. No distortion of lower symmetry was looked for, except any that an order of spins or orbitals brings, so the crystal may be unstable against one.", "The values with spin–orbit coupling rest on a further run, with no atom moved and the spins started along c. All the others leave it out. With Pa to Cm we haven't tested the coupling's effect on the formation energy against measurement, and it can differ much between functionals and between programs.", "The hull is built from a list of measured and predicted phases of these elements, in the same method. Most of those were relaxed by a learned potential and then loosely by DFT, which in a few left the potential's cell as it was.", "In our tests the cohesive energies of 22 transition metals missed by 0.4 eV per atom on average, and a compound carries its elements' errors in proportion.", "In our tests the cohesive energies of Th to Cm missed by up to 1 eV per atom.", "The states at the Fermi level are averaged over about 0.1 eV.", "A label such as Se1 counts that element's sites, in the structure's order.", "Our list of phases has no other structure of this formula, so none was compared.", "Few compounds of Pa have been made, so a missing competing phase is likelier than usual.", "A partly filled 5f shell has several states in r²SCAN, and a calculation can end in one that is up to 0.1 eV per atom above the lowest, with another gap and another ranking of the magnetic orders.", "The moments on protactinium are the spins alone, without the orbital moment, which opposes the spin and is usually as large or larger. The real moments on protactinium, and their order, may be quite different, or they may vanish.", "Protactinium has no stable isotope, so this crystal is radioactive.", "r²SCAN puts the filled 5f levels of protactinium too high and the empty ones too low, which can close a gap, and then makes its magnetic order unreliable.", "r²SCAN+rVV10 can give a metal moments that are too large, or that the real one lacks, and can choose the wrong order."], "caution": "Some of these results are doubtful; see the notes after them.", "structure": {"cell": {"a": 16.809, "b": 3.837, "c": 7.784, "beta": 102.38}, "sites": [["Pa", "2a", 0, 0, 0], ["Hf", "4i", 0.3296, 0, 0.6552], ["Se", "4i", 0.172, 0, 0.1019], ["Se", "4i", 0.168, 0, 0.5842], ["Se", "4i", 0.492, 0, 0.7303]], "relaxed_in": "r²SCAN+rVV10", "before_relaxation": {"source": "a calculated one from the Alexandria database", "space_group": "C2/m", "cell": {"a": 17.792, "b": 3.874, "c": 8.288, "beta": 108.04}, "sites": [["Pa", "2a", 0, 0, 0], ["Hf", "4i", 0.3284, 0, 0.6549], ["Se", "4i", 0.1667, 0, 0.1121], ["Se", "4i", 0.1719, 0, 0.5731], ["Se", "4i", 0.4888, 0, 0.7454]]}}, "values": {"formation_energy_eV_per_atom": -1.515, "energy_above_hull_meV_per_atom": 61, "cohesive_energy_eV_per_atom": 5.56, "band_gap_eV": 0.0, "states_at_fermi_level_per_eV_per_atom": 0.31, "unenhanced_sommerfeld_coefficient_mJ_per_K2_per_mol_of_atoms": 0.74, "density_g_per_cm3": 7.19, "volume_Å3_per_atom": 27.24, "magnetic_order": "ferromagnetic", "kind_of_order_is_decided_in_this_method": false, "net_moment_μB_per_formula_unit": 0.91, "formation_energy_with_spin_orbit_eV_per_atom": -1.519, "band_gap_with_spin_orbit_eV": 0.0, "states_at_fermi_level_with_spin_orbit_per_eV_per_atom": 0.36, "dimensions_of_bonding": 2, "is_polar": false, "nearest_neighbours_Å": {"Hf–Se": 2.65, "Pa–Se": 2.83}, "neighbours": {"Pa": "6 Se at 2.83 Å [PaSe₆ octahedron, angles 85 to 95°]", "Hf": "6 Se at 2.65 to 2.70 Å [HfSe₆ octahedron]", "Se1": "2 Hf at 2.70 Å and 1 Pa at 2.83 Å", "Se2": "3 Hf (1 at 2.65 and 2 at 2.68 Å)", "Se3": "1 Hf at 2.67 Å and 2 Pa at 2.83 Å"}, "shortest_distances_of_other_pairs_Å": {"Hf–Hf": 3.73, "Pa–Pa": 3.84, "Pa–Hf": 3.97}, "lowest_mixture_of_other_formulas": [{"formula": "HfSe2", "space_group": "P-3m1", "share_of_atoms": 0.667, "formation_energy_eV_per_atom": -1.545, "structure_is_from": "the Materials Project"}, {"formula": "PaSe2", "space_group": "Pnma", "share_of_atoms": 0.333, "formation_energy_eV_per_atom": -1.637, "structure_is_by_analogy": true}], "energy_above_that_mixture_meV_per_atom": 61}, "notes_on_the_results": {"notes": ["Through its 6 Se, Pa shares edges with 2 Pa and 4 Hf. Through its 6 Se, Hf shares edges with 2 Pa and 4 Hf.", "The strongest bonds, judged by their lengths, form layers, and the shortest contact between those is Se–Se at 3.65 Å.", "The formation energy is relative to tetragonal Pa, hcp Hf and trigonal Se.", "The magnetic order is undecided, since the lowest states are too close to rank with confidence."]}, "run_times": {"relaxation_and_ground_state": ["The learned potential PET-MAD, first guess at the structure, which DFT may not use (9 atoms): 20 s on 4 vCPUs (AMD EPYC).", "r²SCAN+rVV10 single point (9 atoms, 36 k-points, spin-polarised): 24 s on 4 vCPUs (Intel Xeon).", "r²SCAN+rVV10 single point, 15 runs (light settings): from 13 s (9 atoms, 160 k-points, spin-polarised) to 8.6 min (36 atoms, 60 k-points, spin-polarised) on 16 vCPUs, summing to 18 min.", "r²SCAN+rVV10 relaxation, 6 runs (spin-polarised): from 38 s (9 atoms, 392 k-points, 2 steps) to 11 min (36 atoms, 140 k-points, 2 steps) on 16 vCPUs (Intel Xeon), summing to 24 min.", "r²SCAN+rVV10 single point with band energies, 2 runs (9 atoms, 560 k-points, spin-polarised): 33 s (bands at 282 k-points) and 58 s (bands at 33 k-points) on 16 vCPUs.", "r²SCAN+rVV10 single point with density of states (9 atoms, 96 k-points, 768-point k-mesh for the density of states, spin-polarised): 16 s on 16 vCPUs (AMD EPYC).", "r²SCAN+rVV10+SOC single point with density of states (9 atoms, 96 k-points, 768-point k-mesh for the density of states): 88 s on 16 vCPUs (Intel Xeon).", "Together these used 12 vCPU-hours."]}}